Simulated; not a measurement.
{"formula": "Li2TlAgCl6", "space_group": "R3", "property": "electric field gradients and quadrupole couplings", "method": {"name": "r²SCAN", "program": "dft", "known_error": "In our tests on 74 crystals, 83 quadrupole couplings of various elements lay typically 10% from the measured ones, and within 25% four times in five, though small ones can be far off."}, "notes": ["The gradients are for atoms at rest. Vzz is the tensor's principal value of largest size. A coupling is the size of eQVzz/h, for the isotope's tabulated quadrupole moment Q (Stone, IAEA, INDC(NDS)-0833, 2021). A site's number counts its element's sites in the structure's order.", "Spin–orbit coupling is left out, which can move the gradients at and beside Tl. In our tests it moved some heavy elements' by next to nothing, and Bi's in Bi₂Se₃ by over half.", "We haven't compared a gradient at Tl with measurement, so the known error doesn't cover it.", "The remaining notes are on the crystal's structure and ground state.", "r²SCAN puts Cu's and Ag's filled d levels too high, so such a compound's gap is typically 1 to 2 eV too narrow, and can close."], "values": {"sites": {"Li1": {"Vzz_1e21_V_per_m2": 0.0}, "Li2": {"Vzz_1e21_V_per_m2": 0.012, "asymmetry": 0.0, "isotope": "7Li", "quadrupole_coupling_size_MHz": 0.011, "highest_NQR_line_MHz": 0.006}, "Tl": {"Vzz_1e21_V_per_m2": 1.65, "asymmetry": 0.0}, "Ag": {"Vzz_1e21_V_per_m2": 2.01, "asymmetry": 0.0}, "Cl1": {"Vzz_1e21_V_per_m2": 14.5, "asymmetry": 0.25, "Vzz_axis": "towards a neighbouring Tl", "isotope": "35Cl", "quadrupole_coupling_size_MHz": 28.6, "highest_NQR_line_MHz": 14.5}, "Cl2": {"Vzz_1e21_V_per_m2": 10.5, "asymmetry": 0.37, "Vzz_axis": "towards a neighbouring Tl", "isotope": "35Cl", "quadrupole_coupling_size_MHz": 20.8, "highest_NQR_line_MHz": 10.6}}}, "structure": {"cell": {"a": 6.553, "c": 18.012}, "sites": [["Li", "3a", 0, 0, 0], ["Li", "3a", 0, 0, 0.4949], ["Tl", "3a", 0, 0, 0.6887], ["Ag", "3a", 0, 0, 0.202], ["Cl", "9b", 0.0038, 0.3181, 0.0923], ["Cl", "9b", 0.0112, 0.6374, 0.2598]], "relaxed_in": "r²SCAN", "starting_structure": "a calculated one from the Alexandria database"}, "ground_state": {"method": "r²SCAN", "program": "dft", "energy_above_hull_meV_per_atom": 6, "magnetic_order": "none"}, "notes_on_the_results": {"notes": ["By Löwdin's projections, Cl1's p orbital along the axis of Vzz holds 1.67 electrons, and the two across it 1.93 each on average; Cl2's p orbital along the axis of Vzz holds 1.71 electrons, and the two across it 1.92 each on average. These counts move charge from anions to cations, so they compare only between sites with like neighbours, and to about 0.03 electron. In our tests such counts followed large changes of a gradient, but not always those of about 10%.", "At Li1, Vzz is under 0.005 in size, and is counted as zero."]}, "run_times": {"this_property": ["r²SCAN single point with electric field gradients (10 atoms, 200 k-points): 16 s on 4 vCPUs (Intel Xeon).", "r²SCAN single point (10 atoms, 200 k-points): 20 s on 4 vCPUs (Intel Xeon).", "Together these used 2.4 vCPU-minutes."]}}